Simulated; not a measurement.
{"material": "amorphous SiO₂/largely crystalline HfO₂ with an oxide layer of Po, at 3.6×10¹⁴ cations/cm²", "family": "thinner and thicker dipole layers between amorphous silica and largely crystalline hafnia", "design": {"dopant": "Po", "codopant": null, "share": 50, "cations": 4}, "added_cations_1e14_per_cm2": {"Po": 3.63}, "method": "Learned potentials made this structure. NEP89 quenched the two films, and PET-MAD relaxed them, and then, with every mass set to 25 u, melted the middle of the stack at 5000 K, held it at 3200 K for 4.5 ps, cooled it to 1400 K in 9 ps and then to 100 K, and relaxed it. r²SCAN at 500 eV (PAW, Γ point, dipole correction) then relaxed it for up to 12 steps, towards 0.12 eV/Å. Atoms tagged 0 stayed where the potentials put them, and those tagged 2 moved as one body. The undoped stacks' and crystalline oxides' values were calculated beforehand in the DFT code, with the same PAW files. A threshold shift is the vacuum step of a blank, which is the same stack with a layer of HfO₂, less this stack's. The blank's layer has as many cations as this one. What HSE06 adds to the blank is taken from a blank with eight. No cell was tested for whether bonds still join the silica to the hafnia.", "check_against_measurements": "At this dose the method failed its check. With La, Al and Y, mean shifts from the blank were 0.165 V off, where predicting no shift gives 0.166, though the three came out in the measured order. From the stack with no layer, which wasn't the check's zero, they were 0.05 V off. The measured values were interpolated or scaled from other doses, and the other elements and quantities are unchecked at this one. No measured shift was compared for Po.", "limits": "There is no silicon channel, gate metal or fixed charge, and the layer was put at the interface by hand. The potentials have no explicit long-range electrostatics. PET-MAD's energies favour large dipoles more than r²SCAN's do, so it probably exaggerates differences between layers. The slab's free faces can set its gap. The melt's height is fixed by an assumed volume for each oxide, which the added thickness mostly repeats.", "note": "This is one small glass. Its step scatters from glass to glass by 0.6 to 1.2 V, depending on the layer, so only the mean of many is a prediction. A state's shares are as the DFT code divides it among the atoms, and another division would give other shares.", "zero_of_the_shifts": "The blank only adds HfO₂ to HfO₂, which should shift nothing, yet its vacuum step lies 0.21 ± 0.05 V from that of the stack with no layer, for an unknown cause. So the zero of these shifts is unsure by about that much, and those from the blank were mostly more negative than the measured ones.", "threshold_shift_of_all_cells_V": {"mean": -0.795, "standard_error": 0.072, "cells": 125, "mean_from_the_stack_with_no_layer": -0.567}, "r2SCAN": {"vacuum_step_hafnia_less_silica_eV": -1.294, "slab_gap_eV": 3.332, "highest_filled_state_shares": {"O": 0.96, "Si": 0.0, "Hf": 0.04, "Po": 0.0}, "lowest_empty_state_shares": {"O": 0.45, "Si": 0.02, "Hf": 0.03, "Po": 0.5}, "threshold_shift_V": -0.078, "largest_force_left_eV_per_angstrom": 0.119, "dopants": {"Po": {"effective_coordination_number": 3.77, "oxygen_bond_angstrom": 2.085, "share_of_its_oxygens_on_Si": 0.47, "share_of_its_oxygens_on_Hf": 0.47}}, "Si_O_Si_bridges": 42, "oxygens_on_one_Si": 12, "O_O_bonds": 0}, "structure_from_the_learned_potentials": {"cell_angstrom": [10.5, 10.5, 28.0], "elements": "O O O O O O O O O Si O O Si Si O Si Si Si O O O O O O O Si O O O O O Si O O O O O O O O O O Si Si Si O Si O O O Si O O O Si Si O O Si Si Si O Si O Si Si O O Si O Si Si O Hf O O O O O O O Hf Hf O O O Hf Hf O Hf O O O Hf Hf O Hf O O O Hf O O O O O O Hf O O O O Hf O O Hf O Hf Hf O O O O Hf O Hf O O O O O Hf O Hf Hf O Hf Hf O Hf O Hf O O Po O Po O Po O Po O O O O O", "tags": "100100010010101110101101110110001101111000110010000000101110111110110000222121121221112121122211111112121211212221111122122112111222221221222122111111111111", "positions_angstrom": [[2.125, 2.196, 10.493], [7.977, 2.748, 6.899], [0.426, 9.484, 7.481], [2.574, 0.388, 13.1], [2.584, 2.646, 5.772], [4.185, 0.449, 6.233], [9.515, 9.741, 5.295], [1.646, 5.806, 9.929], [2.039, 4.202, 7.798], [7.746, 1.691, 8.095], [8.469, 9.236, 14.332], [6.371, 1.012, 7.638], [3.099, 1.74, 9.29], [0.568, 9.525, 5.855], [10.136, 1.016, 14.048], [5.072, 4.335, 9.275], [1.427, 6.343, 11.439], [9.56, 9.828, 8.269], [6.314, 10.296, 10.339], [1.297, 8.131, 5.358], [8.343, 5.97, 10.323], [3.87, 0.385, 9.791], [8.597, 4.931, 5.658], [8.263, 8.364, 11.333], [7.453, 2.104, 9.659], [2.545, 4.487, 13.665], [0.085, 3.268, 6.27], [3.869, 6.897, 16.868], [4.928, 6.466, 12.316], [8.351, 9.051, 7.514], [9.152, 0.88, 8.099], [5.559, 10.349, 6.891], [4.009, 4.081, 13.147], [10.398, 6.808, 11.664], [2.138, 6.81, 7.533], [4.3, 2.899, 8.914], [9.935, 9.512, 9.798], [6.375, 1.744, 12.161], [1.647, 5.12, 12.48], [9.245, 4.48, 8.242], [2.243, 1.184, 7.924], [7.773, 6.522, 7.609], [8.763, 6.848, 11.65], [4.138, 7.799, 11.782], [9.147, 3.828, 6.733], [1.614, 5.299, 5.475], [5.182, 4.854, 12.365], [8.038, 7.598, 5.272], [1.598, 0.23, 5.522], [6.657, 4.666, 8.868], [1.607, 3.85, 6.28], [4.051, 5.562, 8.791], [10.165, 6.702, 6.638], [6.602, 9.758, 5.751], [7.126, 1.068, 10.873], [1.216, 6.734, 6.198], [0.434, 9.205, 15.161], [4.716, 9.076, 12.626], [4.951, 9.708, 9.664], [2.69, 1.112, 6.354], [3.912, 6.747, 15.253], [2.539, 7.492, 11.782], [9.288, 9.594, 11.272], [4.553, 8.273, 10.3], [9.956, 9.878, 14.077], [8.066, 5.465, 8.789], [5.18, 4.313, 10.879], [8.552, 0.534, 11.434], [8.619, 6.443, 6.236], [5.19, 9.317, 8.123], [2.451, 5.576, 8.546], [8.099, 9.102, 5.902], [5.603, 3.939, 20.911], [4.134, 7.44, 22.298], [2.838, 2.193, 22.673], [1.789, 5.657, 19.139], [5.28, 9.189, 22.724], [2.792, 5.616, 14.819], [1.569, 3.962, 17.152], [8.133, 3.941, 20.721], [1.191, 7.421, 17.253], [6.72, 5.689, 21.202], [1.469, 2.192, 21.198], [1.774, 3.111, 14.074], [5.899, 9.019, 15.29], [6.554, 4.414, 13.143], [1.47, 9.191, 21.196], [7.462, 7.569, 14.811], [0.031, 2.189, 22.725], [3.13, 0.418, 18.564], [8.137, 6.603, 13.144], [2.839, 9.194, 22.671], [2.837, 5.695, 22.672], [4.133, 0.439, 22.301], [8.295, 3.893, 18.545], [7.034, 5.648, 19.031], [3.045, 3.993, 18.602], [4.192, 9.07, 18.576], [6.887, 3.968, 17.076], [8.779, 6.93, 16.198], [5.773, 9.403, 17.358], [2.883, 7.441, 20.714], [1.712, 9.234, 19.003], [5.278, 5.689, 22.723], [9.544, 3.67, 16.845], [8.088, 5.692, 22.677], [6.982, 0.535, 17.172], [5.631, 2.251, 17.289], [0.353, 3.942, 20.912], [6.608, 7.488, 17.234], [0.354, 7.442, 20.91], [0.032, 9.191, 22.724], [9.384, 7.441, 22.304], [10.372, 9.541, 12.479], [1.721, 2.198, 19.078], [5.579, 5.596, 17.402], [5.768, 2.084, 15.05], [0.516, 9.416, 17.137], [4.132, 3.939, 22.302], [8.134, 0.441, 20.719], [9.419, 9.01, 18.376], [8.09, 2.193, 22.678], [8.135, 7.44, 20.719], [0.425, 2.219, 17.491], [9.507, 2.226, 18.945], [6.721, 2.191, 21.203], [7.009, 9.235, 19.065], [6.959, 2.243, 19.011], [4.229, 2.165, 18.783], [2.883, 0.441, 20.715], [5.605, 0.441, 20.911], [9.386, 0.44, 22.302], [0.355, 0.441, 20.907], [1.469, 5.693, 21.198], [2.819, 7.342, 18.608], [5.28, 2.19, 22.728], [6.721, 9.191, 21.201], [8.388, 0.452, 18.585], [5.607, 7.44, 20.91], [9.383, 3.94, 22.305], [8.089, 9.193, 22.676], [8.208, 7.398, 18.502], [2.881, 3.941, 20.717], [0.031, 5.691, 22.726], [4.169, 9.971, 14.35], [4.297, 5.683, 18.937], [1.219, 1.692, 12.582], [9.743, 0.584, 17.049], [0.105, 5.606, 16.616], [1.759, 0.563, 17.082], [7.2, 2.62, 13.832], [4.39, 3.947, 17.011], [9.542, 5.738, 18.395], [3.299, 8.14, 14.654], [4.461, 0.472, 16.896], [5.491, 6.294, 15.123]]}, "structure_after_r2SCAN": {"cell_angstrom": [10.5, 10.5, 28.0], "elements": "O O O O O O O O O Si O O Si Si O Si Si Si O O O O O O O Si O O O O O Si O O O O O O O O O O Si Si Si O Si O O O Si O O O Si Si O O Si Si Si O Si O Si Si O O Si O Si Si O Hf O O O O O O O Hf Hf O O O Hf Hf O Hf O O O Hf Hf O Hf O O O Hf O O O O O O Hf O O O O Hf O O Hf O Hf Hf O O O O Hf O Hf O O O O O Hf O Hf Hf O Hf Hf O Hf O Hf O O Po O Po O Po O Po O O O O O", "tags": "100100010010101110101101110110001101111000110010000000101110111110110000222121121221112121122211111112121211212221111122122112111222221221222122111111111111", "positions_angstrom": [[2.155, 2.197, 10.491], [7.977, 2.748, 6.899], [0.426, 9.484, 7.481], [2.579, 0.459, 13.097], [2.584, 2.646, 5.772], [4.185, 0.449, 6.233], [9.515, 9.741, 5.295], [1.623, 5.803, 9.906], [2.039, 4.202, 7.798], [7.746, 1.691, 8.095], [8.52, 9.263, 14.238], [6.371, 1.012, 7.638], [3.113, 1.743, 9.274], [0.568, 9.525, 5.855], [10.184, 1.032, 13.973], [5.07, 4.326, 9.252], [1.432, 6.341, 11.413], [9.56, 9.828, 8.269], [6.32, 10.263, 10.325], [1.297, 8.131, 5.358], [8.359, 5.967, 10.315], [3.882, 0.392, 9.793], [8.597, 4.931, 5.658], [8.27, 8.356, 11.349], [7.443, 2.103, 9.655], [2.566, 4.486, 13.611], [0.085, 3.268, 6.27], [3.984, 6.963, 16.694], [4.913, 6.448, 12.222], [8.351, 9.051, 7.514], [9.152, 0.88, 8.099], [5.559, 10.349, 6.891], [4.041, 4.069, 13.14], [10.412, 6.808, 11.66], [2.138, 6.81, 7.533], [4.302, 2.894, 8.872], [9.935, 9.468, 9.777], [6.406, 1.711, 12.154], [1.681, 5.085, 12.4], [9.245, 4.48, 8.242], [2.243, 1.184, 7.924], [7.773, 6.522, 7.609], [8.781, 6.84, 11.637], [4.132, 7.785, 11.699], [9.147, 3.828, 6.733], [1.614, 5.299, 5.475], [5.194, 4.843, 12.324], [8.038, 7.598, 5.272], [1.598, 0.23, 5.522], [6.657, 4.666, 8.868], [1.607, 3.85, 6.28], [4.051, 5.562, 8.791], [10.165, 6.702, 6.638], [6.602, 9.758, 5.751], [7.126, 1.043, 10.848], [1.216, 6.734, 6.198], [0.511, 9.158, 14.99], [4.73, 9.08, 12.492], [4.944, 9.699, 9.654], [2.69, 1.112, 6.354], [3.946, 6.787, 15.086], [2.532, 7.49, 11.755], [9.294, 9.585, 11.243], [4.511, 8.241, 10.208], [10.011, 9.894, 13.982], [8.066, 5.465, 8.789], [5.156, 4.258, 10.853], [8.563, 0.524, 11.396], [8.619, 6.443, 6.236], [5.19, 9.317, 8.123], [2.451, 5.576, 8.546], [8.099, 9.102, 5.902], [5.668, 3.885, 20.665], [4.198, 7.386, 22.052], [2.902, 2.139, 22.427], [1.834, 5.61, 18.872], [5.344, 9.135, 22.478], [2.782, 5.671, 14.717], [1.626, 3.921, 16.925], [8.197, 3.887, 20.475], [1.28, 7.368, 17.025], [6.784, 5.635, 20.956], [1.534, 2.138, 20.952], [1.76, 3.135, 14.026], [5.938, 9.023, 15.101], [6.596, 4.404, 13.05], [1.535, 9.137, 20.95], [7.532, 7.599, 14.752], [0.096, 2.135, 22.479], [3.167, 0.385, 18.333], [8.178, 6.561, 13.123], [2.903, 9.14, 22.425], [2.901, 5.641, 22.426], [4.198, 0.385, 22.055], [8.354, 3.835, 18.286], [7.094, 5.604, 18.758], [3.103, 3.938, 18.366], [4.243, 9.045, 18.404], [6.95, 3.914, 16.792], [8.936, 6.993, 16.089], [5.803, 9.337, 17.171], [2.948, 7.387, 20.468], [1.766, 9.192, 18.767], [5.343, 5.635, 22.478], [9.593, 3.621, 16.587], [8.152, 5.638, 22.432], [7.018, 0.465, 16.96], [5.679, 2.194, 17.069], [0.418, 3.888, 20.666], [6.708, 7.442, 16.943], [0.419, 7.388, 20.665], [0.096, 9.137, 22.478], [9.449, 7.387, 22.058], [10.426, 9.567, 12.392], [1.773, 2.138, 18.819], [5.631, 5.544, 17.158], [5.794, 2.016, 14.888], [0.566, 9.358, 16.959], [4.197, 3.884, 22.056], [8.198, 0.387, 20.473], [9.49, 8.972, 18.22], [8.154, 2.139, 22.433], [8.199, 7.386, 20.474], [0.466, 2.162, 17.223], [9.57, 2.176, 18.697], [6.785, 2.137, 20.958], [7.066, 9.156, 18.82], [7.022, 2.205, 18.759], [4.285, 2.116, 18.551], [2.948, 0.387, 20.469], [5.67, 0.387, 20.666], [9.45, 0.386, 22.056], [0.419, 0.387, 20.662], [1.533, 5.638, 20.952], [2.885, 7.311, 18.394], [5.344, 2.136, 22.482], [6.786, 9.136, 20.955], [8.44, 0.398, 18.356], [5.672, 7.386, 20.664], [9.448, 3.886, 22.059], [8.153, 9.139, 22.43], [8.295, 7.343, 18.26], [2.945, 3.887, 20.471], [0.095, 5.637, 22.48], [4.239, 9.997, 14.204], [4.352, 5.632, 18.693], [1.23, 1.73, 12.528], [9.786, 0.51, 16.824], [0.223, 5.563, 16.486], [1.809, 0.503, 16.833], [7.237, 2.644, 13.755], [4.442, 3.906, 16.781], [9.623, 5.663, 18.222], [3.336, 8.198, 14.533], [4.496, 0.405, 16.672], [5.495, 6.264, 14.923]]}, "run_times": ["melt and quench of 2 cells with the learned potential PET-MAD, 64 runs (156 atoms): 1,996 to 5,693 s each on 4 vCPUs (AMD EPYC, Intel Xeon).", "r²SCAN relaxation, 128 runs (156 atoms): 351 to 2,498 s each on 16 vCPUs (AMD EPYC, Intel Xeon).", "HSE06 single point, 4 runs (156 atoms): 860 to 1,402 s each on 16 vCPUs (AMD EPYC, Intel Xeon)."]}